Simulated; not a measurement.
{"material": "amorphous Ho₀.₇Tb₀.₃O₁.₅ on GaN", "family": "amorphous insulators on GaN and silicon carbide", "design": {"channel": "GaN", "host": "Ho", "guest": "Tb", "share": 0.3, "nitrogen": 0}, "what": "one cell of amorphous Ho₀.₇Tb₀.₃O₁.₅", "formula": "Ho28Tb12O60", "method": "Quenched from the melt with the learned potential PET-MAD, which also gave the vibrations, and relaxed with its cell in r²SCAN (our DFT code). The gap with vibrations is from one snapshot, so its difference from the gap at rest is noisy. A gap is at Γ. It passes over one filled level for every 20 anions, and up to as many empty ones that are spread over fewer than ten atoms. The optical permittivity is from r²SCAN in VASP.", "check_against_measurements": {"summary": "Barriers for holes were compared with 18 photoemission values from three groups, mostly of simple oxides on GaN. A change of insulator within one group's values was 0.63 eV off, against 1.03 eV for predicting no change, but among the metal oxides alone it was hardly better than predicting no change. Barriers for electrons failed the same check (1.6 eV off, no better than no change), and oxynitrides, the interface's own dipole and the other properties are unchecked.", "properties": {"barrier for holes": {"bar": "missed, with an error in a change of 0.63 eV, where 0.5 was allowed and predicting no change gives 1.03", "least_change_taken_as_resolved": "0.65 eV"}}, "failed": {"barrier for electrons": "an error in a change of 1.63 eV, against a bar of 0.50 and 1.60 for predicting no change"}}, "known_limit": "Against 12 measured cases on GaN and SiC, ten of this method's conduction edges were within about 0.8 eV, as often high as low. MgO's was about 3 eV too low, and that of an oxide of Al and Ti 1.5 eV too high. So a change in the barrier for electrons between insulators was no better than predicting none. Where our DFT code holds a lanthanide's 4f shell in the core, it uses pslibrary's PAW files with an added f projector. That projector was set by agreement with VASP, so a repeat in VASP isn't wholly independent.", "caveats": ["The learned potential treated Ho as Y. DFT has Ho with its 4f shell in the core, so the edges leave out any 4f levels.", "The learned potential treated Tb as Y. DFT has Tb with its 4f shell in the core, so the edges leave out any 4f levels.", "By our own rule, a cell is partly crystallised if its cations' strongest Bragg peak is over half a perfect crystal's. Glassy ones have 0.15 to 0.4 of it, and some lie between.", "The hybrid's gaps of these glasses can miss those of real films by about 2 eV either way. Silica's is 9.9 eV against a measured 8.9 (Afanas'ev and Stesmans, 2000), and MgO's barriers on GaN are 2.3 eV for holes and 0.1 for electrons, against a measured 1.2 and 2.8 (Supardan and colleagues, 2019)."], "quench_ps": 14.1, "partly_crystallised": true, "density_g_cm3": 8.396, "optical_permittivity_zz": 3.927, "gap_ev": {"r2scan": 4.127, "hse06": 5.098, "dielectric_dependent_pbe0": 5.87, "dielectric_dependent_pbe0_with_vibrations": 5.628}, "cations": {"Ho": {"anions_around": 6.0, "median_bond_angstrom": 2.266}, "Tb": {"anions_around": 6.167, "median_bond_angstrom": 2.287}}, "largest_force_left_ev_angstrom": 0.028, "structure_from_learned_potential": {"lattice_angstrom": [[11.427, 0.0, 0.0], [0.0, 11.427, 0.0], [0.0, 0.0, 11.427]], "sites_fractional": [["Ho", 0.0105, 0.4395, 0.0283], ["O", 0.3556, 0.8691, 0.4402], ["O", 0.9263, 0.6661, 0.8951], ["Tb", 0.1016, 0.6726, 0.8037], ["Ho", 0.3235, 0.7313, 0.3076], ["Ho", 0.496, 0.1655, 0.8189], ["Tb", 0.4832, 0.4799, 0.2913], ["Ho", 0.2876, 0.0418, 0.3369], ["O", 0.4133, 0.5881, 0.9192], ["O", 0.08, 0.4664, 0.4011], ["O", 0.3081, 0.896, 0.1904], ["Ho", 0.7283, 0.0658, 0.0558], ["O", 0.8014, 0.3878, 0.6724], ["Tb", 0.4825, 0.9459, 0.5659], ["O", 0.7994, 0.6352, 0.6252], ["Ho", 0.7671, 0.5647, 0.2979], ["Ho", 0.5702, 0.6582, 0.0566], ["O", 0.3418, 0.0769, 0.9465], ["Ho", 0.0834, 0.1582, 0.5612], ["Tb", 0.6273, 0.6848, 0.5678], ["O", 0.7908, 0.8893, 0.9569], ["O", 0.1506, 0.5123, 0.9072], ["Tb", 0.7687, 0.0249, 0.5715], ["O", 0.5933, 0.5299, 0.6786], ["Tb", 0.2942, 0.536, 0.0597], ["Ho", 0.0478, 0.6365, 0.2927], ["O", 0.5378, 0.7918, 0.6984], ["O", 0.1903, 0.6693, 0.1609], ["Ho", 0.6424, 0.3948, 0.5497], ["Ho", 0.9235, 0.9561, 0.8213], ["Ho", 0.1622, 0.8509, 0.0809], ["O", 0.865, 0.0484, 0.195], ["Tb", 0.387, 0.7465, 0.81], ["O", 0.9483, 0.2989, 0.1635], ["Ho", 0.8721, 0.7462, 0.0658], ["Ho", 0.7874, 0.5468, 0.7964], ["O", 0.2976, 0.4149, 0.6391], ["Ho", 0.4953, 0.4434, 0.8165], ["O", 0.9205, 0.5707, 0.1548], ["O", 0.7083, 0.1056, 0.4032], ["Ho", 0.0023, 0.988, 0.3186], ["O", 0.2308, 0.1604, 0.6959], ["O", 0.0012, 0.8248, 0.1901], ["O", 0.617, 0.5612, 0.4223], ["O", 0.8746, 0.9128, 0.4432], ["Tb", 0.9332, 0.4655, 0.5418], ["Ho", 0.2173, 0.5516, 0.5348], ["O", 0.0598, 0.8591, 0.7053], ["O", 0.642, 0.5019, 0.1704], ["O", 0.3541, 0.3153, 0.8851], ["O", 0.8979, 0.6483, 0.4117], ["O", 0.5127, 0.3262, 0.4098], ["Ho", 0.9236, 0.7634, 0.5708], ["O", 0.0713, 0.982, 0.9532], ["O", 0.4305, 0.6389, 0.177], ["Ho", 0.5499, 0.1631, 0.3025], ["Ho", 0.6958, 0.3788, 0.0351], ["O", 0.2265, 0.8003, 0.9079], ["O", 0.7994, 0.8768, 0.6953], ["O", 0.9797, 0.1805, 0.3979], ["O", 0.0375, 0.6009, 0.6349], ["O", 0.3479, 0.563, 0.3981], ["O", 0.5184, 0.2905, 0.6671], ["O", 0.6506, 0.5437, 0.9261], ["O", 0.2618, 0.6829, 0.6749], ["O", 0.2236, 0.2237, 0.4244], ["Ho", 0.22, 0.0074, 0.8221], ["O", 0.9199, 0.0989, 0.6756], ["Ho", 0.107, 0.3034, 0.2959], ["Ho", 0.1928, 0.3451, 0.7839], ["O", 0.0651, 0.2653, 0.9167], ["Ho", 0.8243, 0.2323, 0.3023], ["O", 0.8592, 0.1239, 0.9246], ["Ho", 0.7199, 0.9008, 0.3113], ["O", 0.6824, 0.23, 0.164], ["O", 0.6049, 0.0413, 0.6905], ["O", 0.4141, 0.3946, 0.131], ["Ho", 0.0082, 0.1404, 0.0549], ["O", 0.4368, 0.0964, 0.4516], ["O", 0.8545, 0.4049, 0.9206], ["Tb", 0.2097, 0.8454, 0.568], ["O", 0.5968, 0.2991, 0.9019], ["O", 0.5819, 0.0427, 0.9388], ["O", 0.6325, 0.8617, 0.4734], ["O", 0.6005, 0.9894, 0.1931], ["Tb", 0.6415, 0.8966, 0.824], ["O", 0.7216, 0.7419, 0.1887], ["O", 0.1361, 0.9921, 0.4605], ["Ho", 0.3745, 0.2657, 0.5405], ["O", 0.7993, 0.3957, 0.4084], ["O", 0.5115, 0.8163, 0.9567], ["Ho", 0.3163, 0.2495, 0.0653], ["O", 0.0368, 0.3281, 0.6538], ["O", 0.3367, 0.9232, 0.6995], ["O", 0.1326, 0.0979, 0.2033], ["Tb", 0.4501, 0.9702, 0.071], ["O", 0.3966, 0.1288, 0.1929], ["O", 0.1557, 0.7228, 0.4274], ["Tb", 0.9012, 0.2645, 0.7887], ["O", 0.1764, 0.3788, 0.1284]]}, "structure_after_r2scan": {"lattice_angstrom": [[11.858, -0.052, 0.08], [-0.052, 11.348, -0.067], [0.08, -0.067, 11.002]], "sites_fractional": [["Ho", 0.0109, 0.4347, 0.0296], ["O", 0.3501, 0.8736, 0.436], ["O", 0.9236, 0.6679, 0.8906], ["Tb", 0.0999, 0.6739, 0.8052], ["Ho", 0.3151, 0.7318, 0.3038], ["Ho", 0.4984, 0.1641, 0.8207], ["Tb", 0.4831, 0.4872, 0.2967], ["Ho", 0.2867, 0.044, 0.3374], ["O", 0.4172, 0.5876, 0.9184], ["O", 0.0773, 0.4673, 0.3938], ["O", 0.305, 0.8991, 0.1883], ["Ho", 0.7303, 0.0663, 0.0558], ["O", 0.8004, 0.3819, 0.6712], ["Tb", 0.4822, 0.9432, 0.5616], ["O", 0.8091, 0.6271, 0.6248], ["Ho", 0.768, 0.5639, 0.2956], ["Ho", 0.5705, 0.6594, 0.0587], ["O", 0.3499, 0.0787, 0.9439], ["Ho", 0.0845, 0.158, 0.5628], ["Tb", 0.6435, 0.6889, 0.5722], ["O", 0.7897, 0.8898, 0.9603], ["O", 0.1486, 0.5107, 0.9072], ["Tb", 0.7674, 0.0243, 0.5721], ["O", 0.6043, 0.5291, 0.6825], ["Tb", 0.2936, 0.5331, 0.0582], ["Ho", 0.0452, 0.637, 0.2881], ["O", 0.5345, 0.791, 0.6951], ["O", 0.1896, 0.6724, 0.1579], ["Ho", 0.645, 0.3943, 0.5489], ["Ho", 0.9234, 0.9529, 0.8203], ["Ho", 0.1601, 0.8579, 0.084], ["O", 0.8647, 0.0472, 0.1965], ["Tb", 0.3843, 0.7464, 0.8084], ["O", 0.9546, 0.2966, 0.166], ["Ho", 0.8723, 0.746, 0.0657], ["Ho", 0.7881, 0.5417, 0.7992], ["O", 0.2878, 0.4123, 0.634], ["Ho", 0.5002, 0.4421, 0.8206], ["O", 0.9181, 0.5695, 0.1522], ["O", 0.7081, 0.1132, 0.4058], ["Ho", 0.0015, 0.9881, 0.3196], ["O", 0.2185, 0.1585, 0.7028], ["O", 0.0012, 0.8227, 0.1882], ["O", 0.6229, 0.5603, 0.426], ["O", 0.8729, 0.9116, 0.4407], ["Tb", 0.9313, 0.4667, 0.5396], ["Ho", 0.2095, 0.5492, 0.5324], ["O", 0.0543, 0.8558, 0.7034], ["O", 0.638, 0.504, 0.1715], ["O", 0.3516, 0.3207, 0.8873], ["O", 0.8986, 0.6495, 0.4073], ["O", 0.5136, 0.3283, 0.4112], ["Ho", 0.926, 0.7626, 0.5712], ["O", 0.0696, 0.9816, 0.9491], ["O", 0.43, 0.6441, 0.1774], ["Ho", 0.5535, 0.1634, 0.3047], ["Ho", 0.6974, 0.38, 0.0369], ["O", 0.2275, 0.8065, 0.9084], ["O", 0.7969, 0.8687, 0.6936], ["O", 0.9806, 0.1796, 0.3977], ["O", 0.0382, 0.6038, 0.6302], ["O", 0.3431, 0.5667, 0.4005], ["O", 0.5129, 0.2946, 0.6689], ["O", 0.6514, 0.5427, 0.9273], ["O", 0.2563, 0.6818, 0.6742], ["O", 0.2234, 0.2231, 0.4236], ["Ho", 0.2237, 0.0087, 0.827], ["O", 0.9223, 0.0929, 0.6733], ["Ho", 0.1059, 0.3008, 0.296], ["Ho", 0.1931, 0.3438, 0.7871], ["O", 0.058, 0.267, 0.9156], ["Ho", 0.8278, 0.2305, 0.3035], ["O", 0.8621, 0.1205, 0.9258], ["Ho", 0.7253, 0.9022, 0.3063], ["O", 0.6896, 0.2309, 0.166], ["O", 0.6049, 0.0409, 0.6907], ["O", 0.4084, 0.3963, 0.1375], ["Ho", 0.006, 0.138, 0.0538], ["O", 0.4345, 0.0997, 0.4528], ["O", 0.8543, 0.4047, 0.9258], ["Tb", 0.2073, 0.8467, 0.5683], ["O", 0.5911, 0.2996, 0.9095], ["O", 0.585, 0.0454, 0.9419], ["O", 0.6362, 0.8659, 0.4701], ["O", 0.6034, 0.9912, 0.1964], ["Tb", 0.6414, 0.8947, 0.8259], ["O", 0.7232, 0.7395, 0.1877], ["O", 0.1339, 0.9926, 0.4587], ["Ho", 0.3759, 0.2712, 0.5363], ["O", 0.7975, 0.3972, 0.4034], ["O", 0.5135, 0.8152, 0.9582], ["Ho", 0.3189, 0.2495, 0.0699], ["O", 0.0371, 0.3304, 0.6525], ["O", 0.3375, 0.9242, 0.7002], ["O", 0.1314, 0.0882, 0.1982], ["Tb", 0.4531, 0.97, 0.0744], ["O", 0.4016, 0.1304, 0.1963], ["O", 0.1538, 0.7218, 0.4234], ["Tb", 0.9049, 0.2629, 0.7868], ["O", 0.1772, 0.3718, 0.125]]}, "run_times": ["r²SCAN and HSE06 on the channel's crystal in our DFT code (4 atoms): 11 s on 16 vCPUs (Intel Xeon).", "melt, quench and vibrations of the glass with PET-MAD, 6 runs (100 atoms): 1,574 to 2,303 s each on 4 vCPUs (AMD EPYC).", "r²SCAN relaxation of the glass in our DFT code, 6 runs (100 atoms): 156 to 821 s each on 16 vCPUs (Intel Xeon).", "levels of the glass in our DFT code, once with HSE06 and twice with dielectric-dependent PBE0, 6 runs (100 atoms): 279 to 412 s each on 16 vCPUs (Intel Xeon).", "melt and quench of the insulator on the channel with PET-MAD, 10 runs (277 atoms): 1,018 to 1,668 s each on 16 vCPUs (AMD EPYC, Intel Xeon).", "r²SCAN relaxation of the stack in our DFT code, 10 runs (367 atoms): 506 to 713 s each on 16 vCPUs (Intel Xeon)."]}